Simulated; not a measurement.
{"step": "RuOF4* → RuOF3* + F*", "covered_by": "F*, 12 in the cell, or 11.8 a nm²", "face": "Ru(0001)", "about": "Part of a network of reactions for the thermal atomic layer deposition of Ru on itself. The slab was cut from the crystal at rev-vdW-DF2's lattice (a = 2.711, c = 4.276 Å), and is 6.4 Å thick, with its lowest 50% of atoms held. In rev-vdW-DF2's tests of this slab with Cl, CO and an adatom, a finer k-mesh than the energies' moved an energy of adsorption by up to 0.01 eV (0.5%), a wider cell (where the site was the same) by 0.01 eV (0.6%), and more held layers by 0.07 eV (3.3%), where the percentages are of those energies' mean size.", "method": "Plane-wave PAW DFT in our DFT code. rev-vdW-DF2 made the structures and vibrations, from starts that learned potentials proposed, and r²SCAN+rVV10, optB88-vdW and RPBE are single points on those structures. optB88-vdW is close kin to rev-vdW-DF2, so their agreement shows little. RPBE has no dispersion, so it binds large fragments too weakly, to the slab and to each other. A star marks what is adsorbed. Energies are electronic, with no zero-point energy unless they say so. PET-MAD ran with D3 dispersion. The slab is Ru64, with its lowest 32 atoms held, in a cell of 1.02 nm² by 25 Å, with a dipole correction. Its k-mesh is 2×2 shifted for structures and 3×3 shifted for energies, which are extrapolated from a Gaussian smearing of 0.2 eV. Each energy had a search for lower electronic states. rev-vdW-DF2's also tested for a magnet, and the other methods have spin only where it found one. In a bond or a structure the slab's atoms are marked (s) and the layer's (l), and z is from the slab's highest atom under the layer alone. Atoms count as bonded within 1.22 times the sum of their covalent radii plus 0.1 Å, and hollows of different stacking aren't told apart. Wavenumbers are with the slab held still, so by the reduced mass the stretch of a bond to one of its atoms is too low, by up to about half where that atom is much the lighter. The layer is held still too, so the stretch of a heavy atom's bond to one of its light atoms can be several times too low. The layer's copies are spectators, and whatever the equation names is added to them. Every structure has that same count, which stay whole on the slab but are arranged anew, and its energy is taken against the layer alone, as its own search arranged it, which needn't be the lowest way. What is added can squeeze the spectators into the rest of a small cell, which can cost more than on a wide face at this coverage. Only a metal atom that is added, bare or in a complex, may bond to spectators, and not if one of its ligands is their like. Any other bond to one counts as another species, and so as another step. Whether such a layer would form, or last at a process's temperature, isn't tested here. Each reactant and product is at its lowest found, in a cell of its own with the whole layer. But RuOF4* was sought by landing the free molecule, so a lower form may lie behind a barrier. A path may pass through such a form, and the values still count from the given one.", "the_layer_alone_in_rev-vdW-DF2": {"copies_by_their_bonds": {"F to 3 Ru": 8, "F to 1 Ru": 4}}, "search": "The learned potential PET-MAD began 18 scans and 40 guesses with the bonds half made, tried tops in 64 further arrangements of the spectators, and refined the lowest. DFT tried 2 of its lowest paths, and a lower one may exist. Moves between sites, of the spectators too, are taken to be faster than the step.", "known_errors": ["Against 15 barriers of small molecules on Ru, Rh, Ir and NiAl, derived from measurements (three are those of functionals that match molecular beams, one of them RPBE), the mean absolute error was 0.41 eV (46% of the mean size) in rev-vdW-DF2, 0.50 (55%) in r²SCAN+rVV10, 0.35 (39%) in optB88-vdW and 0.16 (18%) in RPBE. On average rev-vdW-DF2 put the 7 from the gas 0.56 eV (77%) too low, the 5 splittings on the surface 0.29 eV (31%) too low and the 3 recombinations 0.28 eV (22%) too high. In rev-vdW-DF2, 29 differences between them of over 0.2 eV (0.87 on average) were 58% off, and 86% had the right sign. So rev-vdW-DF2 missed our pass mark (0.2 eV and 25%, with differences under 50% off and 85% right in sign). RPBE met it. Trends between faces are barely tested. No measured case had a halogen, a precursor or a large ligand, or was on Mo or a silicide.", "In all 26 whole reactions that were checked against tabulated enthalpies (of metal halides, carbonyls and RuO₄), all four methods put the way from the gaseous precursor to the film too far uphill, by a mean 1.6 to 1.9 eV a molecule (47% to 57% of the mean size). Their spread doesn't show this error, and how it's shared among the steps is unknown.", "That check is of clean faces. Among spectators only two values were checked, water's binding among O on Ru and CO's barrier to burning among O on Rh (with 0.44 of a layer, against the measured 0.5), and the mean absolute error was 0.18 eV (20% of the mean size) in rev-vdW-DF2, 0.33 (37%) in r²SCAN+rVV10, 0.18 (21%) in optB88-vdW and 0.27 (30%) in RPBE. These are too few for a pass.", "A lower arrangement may exist. A fragment that is no step's reactant has seldom had such a start.", "Of 161 random states and tops on covered faces, a search twice as long from another seed found one lower by over 0.1 eV for 29 (18%), by 1.12 eV at most, and only a higher one for 25. It found one for 1 of the 2 that had none.", "In 14 random cases with no spin in the narrower cells, VASP's r²SCAN+rVV10 gave the saddles' heights over their two ends within 0.008 eV of this program's on average (1.0% of their mean size), and 0.04 eV at worst."], "outcome": "The top is a saddle that was converged on DFT's forces, with a negative curvature along its mode. DFT relaxations from its two sides gave the structures before and after it. Those could stop at 0.05 eV/Å, so either may be a shelf and no true minimum.", "top_above_the_reactants_eV": {"covered": {"rev-vdW-DF2": 1.01, "r²SCAN+rVV10": 0.35, "optB88-vdW": 1.13, "RPBE": 3.43, "range": "3.08 eV, 208% of their mean size (0.78 eV without RPBE)"}, "clean": {"rev-vdW-DF2": 0.25, "r²SCAN+rVV10": 0.31, "optB88-vdW": 0.24, "RPBE": 0.14}}, "top_above_the_free_molecule_eV": {"covered": {"rev-vdW-DF2": 0.77, "r²SCAN+rVV10": -0.01, "optB88-vdW": 0.76, "RPBE": 3.53, "range": "3.54 eV, 279% of their mean size (0.78 eV without RPBE)", "signs": "too near zero to tell"}, "clean": {"rev-vdW-DF2": -4.36, "r²SCAN+rVV10": -5.1, "optB88-vdW": -4.45, "RPBE": -2.84}}, "rise_of_the_top_from_the_clean_face_eV": {"rev-vdW-DF2": 5.13, "r²SCAN+rVV10": 5.09, "optB88-vdW": 5.21, "RPBE": 6.37, "range": "1.28 eV, 23% of their mean size (0.12 eV without RPBE)", "signs": "agree"}, "rates": {"about": "By transition-state theory, at kT/h over the highest in free energy of the top and the two sides, with no tunnelling, diffusion or count of equivalent paths. Where two fragments meet, a constant is per site, and is to be multiplied by both coverages. The adsorbate's atoms vibrate harmonically on a rigid slab, with imaginary modes and those under 50 cm⁻¹ raised to that, which understates the entropy of what is loosely bound. They leave out the layer's own vibrations and the entropy of its arrangements. The products apart have no energy here, so no rise to them is counted.", "°C": [200, 300, 400], "forward": {"rev-vdW-DF2_zero_point_change_to_the_top_eV": -0.01, "rev-vdW-DF2_prefactor_over_the_top_at_300_°C_per_s": "6.5e+09", "log10_rate_constant_per_s": {"rev-vdW-DF2": [-0.9, 1.0, 2.3], "r²SCAN+rVV10": [6.2, 6.8, 7.3], "optB88-vdW": [-2.1, 0.0, 1.4], "RPBE": [-26.6, -20.2, -15.8], "range": [32.8, 27.0, 23.1], "range_without_RPBE": [8.3, 6.8, 5.9]}}, "from_the_gas": {"about": "Of an ideal gas that is trapped at every collision, and then either leaves or takes this step, on 15 sites a nm². It assumes a free way to where the path begins, which may be a ready hole in the layer, so the real chance may be orders of magnitude lower.", "collisions_per_site_and_s_at_10_Pa": [5800.0, 5300.0, 4900.0], "log10_chance_per_collision_if_the_way_in_is_free": {"rev-vdW-DF2": [-14.7, -13.1, -12.0], "r²SCAN+rVV10": [-6.4, -6.3, -6.2], "optB88-vdW": [-14.6, -13.1, -11.9], "RPBE": [-44.1, -37.3, -32.6], "range": [37.7, 31.0, 26.4], "range_without_RPBE": [8.3, 6.8, 5.8]}}}, "in_rev-vdW-DF2": {"apart": {"RuOF4*": "it lies clear of the slab", "F*": "F to 3 Ru"}, "along_the_path": {"before": {"eV_against_the_top_on_the_structures_mesh": -0.97, "parting_Ru1–F3_Å": 2.01, "bonded": "Ru to 3 Ru; F to 1 Ru (×3); O to 2 Ru"}, "top": {"eV_against_the_top_on_the_structures_mesh": 0.0, "parting_Ru1–F3_Å": 2.63, "bonded": "Ru to 3 Ru; F to 1 Ru (×2); F to 2 Ru; O to 2 Ru"}, "after": {"eV_against_the_top_on_the_structures_mesh": -0.01, "parting_Ru1–F3_Å": 2.79, "bonded": "Ru to 3 Ru; F to 1 Ru (×2); F to 2 Ru; O to 2 Ru"}}, "at_the_top": {"bonds_to_the_slab_Å": {"Ru1–Ru(s)": [2.53, 2.7, 2.71], "F2–Ru(s)": [2.09], "F3–Ru(s)": [2.09, 2.15], "F5–Ru(s)": [2.13], "O6–Ru(s)": [1.99, 2.16]}, "own_bonds_Å": {"Ru1–F2": 1.99, "Ru1–F4": 1.85, "Ru1–F5": 1.94, "Ru1–O6": 1.88}, "bader_charge_e": -1.37, "bader_charges_e": {"Ru1": 1.45, "F2": -0.53, "F3": -0.58, "F4": -0.47, "F5": -0.51, "O6": -0.72}, "work_function_eV": {"the_layer_alone": 7.5, "with_it": 7.69}, "wavenumbers_cm-1": "49i 107 118 142 156 192 209 284 299 309 331 349 370 474 498 557 595 647", "to_the_nearest_spectators_Å": ["F5–F(l) 2.32", "F2–F(l) 2.39", "F5–F(l) 2.50"], "structure_Å": "Ru1 0.00 0.00 2.09; F2 -0.61 1.89 2.05; F3 -2.54 0.45 1.56; F4 0.60 0.47 3.78; F5 1.53 -1.19 2.05; O6 -0.89 -1.60 1.66; Ru(s) -1.60 -0.71 0.02; Ru(s) 1.20 -0.76 -0.01; Ru(s) -0.30 1.68 -0.01; Ru(s) -3.02 1.76 0.01; Ru(s) -0.25 -2.92 0.07; F(l) 2.56 -3.25 1.78; F(l) -1.53 4.09 1.80; F(l) 3.23 0.57 1.52"}}, "notes": ["RuOF4* is bound differently on the clean face (Ru to 3 Ru; F to 1 Ru (×3); O to 2 Ru), so the two faces' values are of unlike states.", "In RPBE the reactant lies above the free molecule at this structure, so barriers and rates from that state mean little there."], "run_times": ["a search for a fragment's layers with the learned potential PET-MAD (88 atoms): 1,569 s on 16 vCPUs (AMD EPYC).", "anneals by molecular dynamics, and relaxations with a learned potential, and not DFT (76 atoms): 120 s on one shared H100.", "relaxations with a learned potential, and not DFT (76 atoms): 2 s on one shared H100.", "rev-vdW-DF2 relaxation of a slab in our DFT code, 4 runs (76 atoms): 44 to 110 s each on 16 vCPUs (AMD EPYC).", "rev-vdW-DF2 single point on a slab in our DFT code, with a search for lower electronic states, 4 runs (76 to 82 atoms): 115 to 426 s each on 16 vCPUs (AMD EPYC, Intel Xeon).", "a search for a fragment's poses with the learned potential PET-MAD (70 atoms): 624 s on 16 vCPUs (AMD EPYC).", "a search for a step's saddles with the learned potential PET-MAD, 2 runs (70 to 82 atoms): 706 to 890 s each on 16 vCPUs (AMD EPYC, Intel Xeon).", "a search for a fragment's poses among spectators with the learned potential PET-MAD (82 atoms): 760 s on 16 vCPUs (Intel Xeon).", "rev-vdW-DF2 search for a saddle and its ends in our DFT code, with the learned potential PET-MAD choosing the steps (82 atoms): 2,618 s on 16 vCPUs (Intel Xeon).", "r²SCAN+rVV10 single point on a slab in our DFT code, with a search for lower electronic states, 2 runs (76 to 82 atoms): 130 to 190 s each on 16 vCPUs (AMD EPYC).", "optB88-vdW single point on a slab in our DFT code, with a search for lower electronic states, 2 runs (76 to 82 atoms): 52 to 162 s each on 16 vCPUs (AMD EPYC, Intel Xeon).", "RPBE single point on a slab in our DFT code, with a search for lower electronic states, 2 runs (76 to 82 atoms): 51 to 52 s each on 16 vCPUs (AMD EPYC).", "rev-vdW-DF2 force constants of an adsorbate by finite differences in our DFT code (82 atoms): 465 s on 16 vCPUs (AMD EPYC)."]}